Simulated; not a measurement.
{"molecule": "Zr(OH)2", "what": "The cross section and rate for the ionisation of dihydroxozirconium by electrons, with its polarisability, in the gas", "formula": "H2O2Zr", "ligands": {"OH": "hydroxo"}, "about": "Each species is calculated as one molecule in vacuum, in its lowest form found. Molecules are chosen to fill series, and some have never been made.", "series": ["The ions of M(OH)2, in the gas", "The ions of Zr(OH)X, in the gas", "The ions of ZrX2, in the gas", "The ions of ZrCp₂₋ₙ(OH)ₙ, in the gas", "The ions of ZrFₙ(OH)2, in the gas", "The ions of ZrF₂₋ₙ(OH)ₙ, in the gas", "The ions of ZrClₙ(OH)2, in the gas", "The ions of ZrCl₂₋ₙ(OH)ₙ, in the gas", "The ions of Zr(NMe2)ₙ(OH)2, in the gas", "The ions of Zr(NMe2)₂₋ₙ(OH)ₙ, in the gas", "The ions of Zr(OH)ₙ, in the gas"], "method": {"structure": "The lowest form found of the neutral, a triplet, from starts that the learned potential OrbMol-v2 proposed. It was relaxed in ωB97X-D3(BJ), in PySCF.", "cross_section": "The binary-encounter-Bethe (BEB) model of Kim and Rudd (Phys. Rev. A 50, 3954), a formula with no fitted constant, on the binding and kinetic energies of Hartree–Fock orbitals from PySCF 2.15.1. Those are in def2-TZVP. The level with the largest share (99%) of the orbital that ωB97X-D3(BJ)'s ion lacks is moved to ωB97M-V's vertical ionisation energy, as is any that lies above that, and the others keep Hartree–Fock's energies, which are often too deep. The rates depend strongly on those levels, so they're rougher than the peak. It's the total over all the ions that a collision gives, but leaves out excitation followed by autoionisation. Orbitals of like energies are listed together. Atoms beyond Ne have that basis uncontracted, and SBKJC core potentials, after Huo and Kim (Chem. Phys. Lett. 319, 576). Ionisation from those cores is left out.", "on_G₀W₀'s_levels": "The same sum, on ωB97X-D3(BJ)'s orbitals in that basis, with their binding energies from PySCF's G₀W₀ (density-fitted, by analytic continuation), and with no level moved. Each estimates a band of the photoelectron spectrum, without spin–orbit coupling, though beyond about 20 eV a real band often breaks up into satellites. Levels that DFT puts deeper than 40 eV only keep DFT's energies, and are marked so. A level's make-up is Löwdin's, in the free atoms' orbitals. Each spin has levels of its own, which only roughly stand for the ion's multiplets.", "dipole_and_polarisability": "ωB97M-V without its VV10 term, in PySCF, with all electrons in x2c-TZVPPall and diffuse functions. The polarisability is the electronic part alone, from the dipole in small static fields."}, "checks_against_measurements": ["On 1 measured peak cross section of a transition metal's compound, BEB on Hartree–Fock's levels is off by 0.30 Å² (2.0%), but that is too few to judge. BEB on G₀W₀'s levels is off by 9.7%.", "The rates, and the cross sections away from the peak, aren't checked.", "On 23 measured first photoelectron bands of transition metals' compounds (mostly closed shells), G₀W₀ is off by a mean of 0.25 eV (2.6%) and at most 0.7 eV, which passes the limit of 5% that was set beforehand. Their deeper levels aren't checked.", "On 16 measured polarisabilities (of hydrides, halides, three metallocenes and OsO4), ωB97M-V is off by a mean of 0.31 Å³ (3.6%), which passes the limit of 6% that was set beforehand, as do its trends. It had no case like this one, so this counts as unchecked."], "doubts": ["Some of these results are doubtful; see the notes after them."], "vertical_ionisation_energy_eV": {"ωB97M-V": 6.29, "PBE0-D3(BJ)": 6.47, "r²SCAN-D4": 6.51, "B2GP-PLYP-D3(BJ)": 6.42, "CCSD(T)": 6.5}, "Hartree–Fock_orbitals_[binding_eV,kinetic_eV,electrons]": [[6.5, 14.8, 1, "moved to the ionisation energy"], [8.2, 38.3, 1], [13.0, 56.9, 4], [13.5, 54.8, 4], [17.0, 58.9, 2], [18.7, 52.4, 2], [33.7, 73.1, 2], [34.8, 73.4, 2], [39.4, 42.1, 2], [41.6, 41.3, 3], [42.2, 42.0, 1], [67.3, 27.7, 1], [68.7, 27.5, 1], [558.6, 794.4, 4]], "BEB_cross_section_Å²": {"8 eV": 0.545, "10 eV": 1.28, "12 eV": 1.89, "15 eV": 2.88, "20 eV": 4.56, "30 eV": 6.72, "50 eV": 8.36, "70 eV": 8.76, "100 eV": 8.57, "200 eV": 6.95, "500 eV": 4.19, "1000 eV": 2.57}, "its_peak": {"eV": 74, "Å²": 8.77}, "BEB_rate_coefficient_for_Maxwellian_electrons_m³_per_s": {"kT = 2 eV": {"value": 1.4e-15, "with_the_methods'_highest_and_lowest_ionisation_energies": [1.2e-15, 1.4e-15]}, "kT = 3 eV": {"value": 5.8e-15, "with_the_methods'_highest_and_lowest_ionisation_energies": [5.3e-15, 5.8e-15]}, "kT = 5 eV": {"value": 2.2e-14, "with_the_methods'_highest_and_lowest_ionisation_energies": [2.1e-14, 2.2e-14]}, "kT = 10 eV": {"value": 7.9e-14, "with_the_methods'_highest_and_lowest_ionisation_energies": [7.6e-14, 7.9e-14]}}, "on_G₀W₀'s_levels": {"G₀W₀_levels_[binding_eV,kinetic_eV,electrons,make-up]": [[6.4, 16.6, 1, "66% Zr 5s, 30% Zr 4d"], [6.6, 37.6, 1, "92% Zr 4d"], [11.5, 58.0, 4, "96% O 2p"], [12.0, 55.3, 4, "86% O 2p"], [15.6, 61.2, 2, "70% O 2p"], [17.1, 53.8, 2, "69% O 2p"], [29.2, 74.8, 2, "70% O 2s"], [29.9, 74.5, 2, "72% O 2s"], [35.9, 41.5, 2, "99% Zr 4p"], [37.1, 40.9, 4, "94% Zr 4p"], [60.0, 27.8, 2, "98% Zr 4s", "DFT's"], [522.3, 793.8, 4, "100% O 1s", "DFT's"]], "BEB_cross_section_Å²": {"8 eV": 0.668, "10 eV": 1.49, "12 eV": 2.19, "15 eV": 3.65, "20 eV": 5.66, "30 eV": 8.04, "50 eV": 9.92, "70 eV": 10.3, "100 eV": 10.0, "200 eV": 8.02, "500 eV": 4.79, "1000 eV": 2.93}, "its_peak": {"eV": 72, "Å²": 10.3}, "BEB_rate_coefficient_for_Maxwellian_electrons_m³_per_s": {"kT = 2 eV": 1.6e-15, "kT = 3 eV": 7e-15, "kT = 5 eV": 2.7e-14, "kT = 10 eV": 9.5e-14}, "agreement": "Its first level, at 6.44 eV, is 2% above ωB97M-V's vertical ionisation energy. Its peak is 18% above that on Hartree–Fock's levels, and its rate at kT = 3 eV is 21% above theirs."}, "in_ωB97M-V": {"dipole_moment_D": 1.08, "mean_polarisability_Å³": 13.6}, "atoms_in_ωB97X-D3(BJ)_Å": "Zr 0.000 0.000 0.000; O 0.595 -1.840 -0.203; H 1.106 -2.645 -0.219; O 0.494 1.806 0.526; H 0.962 2.580 0.825", "notes_on_the_results": {"doubts": ["The methods disagree on the spin of Zr(OH)2: the singlet is lower in ωB97M-V, by up to 0.05 eV. The relaxed Zr(OH)2 is taken as the triplet in every method.", "The lowest state of Zr(OH)2⁺ at the neutral's structure differs from the neutral's by more than one electron's orbital, so a spectrum's first strong band may be another's."]}, "run_times": ["ωB97X-D3(BJ) relaxations of a neutral species, with its vibrations, and its single points in four functionals and with spin–orbit coupling, and its ions at that structure, its Hartree–Fock orbitals and its dipole in small fields, in PySCF (5 atoms): 533 s on 4 vCPUs (AMD EPYC).", "ωB97X-D3(BJ) single points of a neutral and its cation, with the neutral's Hartree–Fock orbitals and G0W0 levels, in PySCF (5 atoms): 24 s on 4 vCPUs (Intel Xeon)."]}